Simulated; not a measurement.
{"series": "Capture at the levels of Si_Al–v_O in α-Al₂O₃", "what_changes": "the charge", "about": "These values are gathered from the members' own records, and the series may have further members that aren't given here. A pair of members is compared in the methods that have both. The methods disagree on it if two put it in opposite orders, each by more than any stated margin, and it's otherwise too close to tell if one is within that margin. Signs are counted likewise. A percentage is null where the mean size is within the margin. Agreement between methods doesn't show that they're right.", "quantities": [{"quantity": "the level above the valence band, in eV", "methods_and_checks": ["DFT, in supercells of 120 to 224 sites, with the screened hybrid HSE06, r²SCAN with 1/ε∞ of exact exchange (DD-r²SCAN), the middle-range hybrid HISS and plain r²SCAN. Each has its own band edges and its own curves, along the line between the two charges' minima. A small v is a vacancy. HSE06's levels passed their lab check, missing 55 measured ones, mostly in Si, Ge and GaN, by 0.13 eV on average (10% of the gap), while HISS's and r²SCAN's failed it. HSE06's differences within a host missed by 0.14 eV, nearly their own mean size, its only three in oxides were about 0.4 eV too shallow, and no gate oxide or silicon nitride was checked."], "members": [{"member": "(+3/+2)", "note": "Its own record has further notes.", "HSE06": 3.12, "DD-r²SCAN": 4.19, "HISS": 3.85, "r²SCAN": 2.25}, {"member": "(+2/+1)", "note": "Its own record has further notes.", "HSE06": 3.4, "DD-r²SCAN": 4.63, "HISS": 4.16, "r²SCAN": 2.63}, {"member": "(+1/0)", "note": "0 is never the stable charge.", "HSE06": 6.5, "DD-r²SCAN": 7.59, "HISS": 7.25, "r²SCAN": 5.66}, {"member": "(-1/-2)", "note": "Its own record has further notes. In Si_Al–v_O(-1), Si has left its site.", "HSE06": 6.88, "DD-r²SCAN": 7.89, "HISS": 7.57, "r²SCAN": 6.02}, {"member": "(-2/-3)", "note": "Its own record has further notes. The search for starts, in HSE06 or r²SCAN, met a state well under its own lowest Si_Al–v_O(-3), at this charge or another, in which the host had rearranged further or another defect had formed. That state wasn't taken as a start.", "HSE06": 7.43, "DD-r²SCAN": 8.69, "HISS": 8.23, "r²SCAN": 6.75}], "agreement": {"margin": 0.03, "all methods": {"on_each_member's_sign": {"agree": 5, "disagree": 0}, "on_each_pair's_order": {"agree": 10, "disagree": 0}}, "DD-r²SCAN against HSE06": {"on_each_member's_sign": {"agree": 5, "disagree": 0}, "on_each_pair's_order": {"agree": 10, "disagree": 0}, "mean_difference": 1.13, "mean_absolute_difference_as_percent_of_the_mean_size": 20.7, "mean_absolute_difference_in_changes_between_members_as_percent_of_their_mean_size": 5.5}, "HISS against HSE06": {"on_each_member's_sign": {"agree": 5, "disagree": 0}, "on_each_pair's_order": {"agree": 10, "disagree": 0}, "mean_difference": 0.746, "mean_absolute_difference_as_percent_of_the_mean_size": 13.6, "mean_absolute_difference_in_changes_between_members_as_percent_of_their_mean_size": 2.1}, "r²SCAN against HSE06": {"on_each_member's_sign": {"agree": 5, "disagree": 0}, "on_each_pair's_order": {"agree": 10, "disagree": 0}, "mean_difference": -0.804, "mean_absolute_difference_as_percent_of_the_mean_size": 14.7, "mean_absolute_difference_in_changes_between_members_as_percent_of_their_mean_size": 3.9}}}, {"quantity": "the mean of the two charges' relaxation energies, in eV", "methods_and_checks": ["DFT, in supercells of 120 to 224 sites, with the screened hybrid HSE06, r²SCAN with 1/ε∞ of exact exchange (DD-r²SCAN), the middle-range hybrid HISS and plain r²SCAN. Each has its own band edges and its own curves, along the line between the two charges' minima. A small v is a vacancy. These missed their lab check: 20 in HSE06, mostly in GaN, were too large by 0.17 eV on average (53% of their mean), as an offset and not a factor, though changes within a host were good to 28%."], "members": [{"member": "(+3/+2)", "note": "Its own record has further notes.", "HSE06": 1.57, "DD-r²SCAN": 1.65, "HISS": 1.67, "r²SCAN": 1.55}, {"member": "(+2/+1)", "note": "Its own record has further notes.", "HSE06": 1.76, "DD-r²SCAN": 1.83, "HISS": 1.87, "r²SCAN": 1.72}, {"member": "(+1/0)", "note": "0 is never the stable charge.", "HSE06": 1.54, "DD-r²SCAN": 1.68, "HISS": 1.7, "r²SCAN": 1.51}, {"member": "(-1/-2)", "note": "Its own record has further notes. In Si_Al–v_O(-1), Si has left its site.", "HSE06": 1.64, "DD-r²SCAN": 1.78, "HISS": 1.79, "r²SCAN": 1.59}, {"member": "(-2/-3)", "note": "Its own record has further notes.", "HSE06": 1.45, "DD-r²SCAN": 1.57, "HISS": 1.58, "r²SCAN": 1.43}], "agreement": {"margin": 0.03, "all methods": {"on_each_member's_sign": {"agree": 5, "disagree": 0}, "on_each_pair's_order": {"agree": 9, "disagree": 0}}, "DD-r²SCAN against HSE06": {"on_each_member's_sign": {"agree": 5, "disagree": 0}, "on_each_pair's_order": {"agree": 9, "disagree": 0}, "mean_absolute_difference_as_percent_of_the_mean_size": 6.9, "mean_absolute_difference_in_changes_between_members_as_percent_of_their_mean_size": 27.8}, "HISS against HSE06": {"on_each_member's_sign": {"agree": 5, "disagree": 0}, "on_each_pair's_order": {"agree": 9, "disagree": 0}, "mean_difference": 0.13, "mean_absolute_difference_as_percent_of_the_mean_size": 8.2, "mean_absolute_difference_in_changes_between_members_as_percent_of_their_mean_size": 22.2}, "r²SCAN against HSE06": {"on_each_member's_sign": {"agree": 5, "disagree": 0}, "on_each_pair's_order": {"agree": 9, "disagree": 0}, "mean_difference": -0.032, "mean_absolute_difference_in_changes_between_members_as_percent_of_their_mean_size": 11.1}}}, {"quantity": "the classical barrier to capturing an electron, in eV, where the level is in the gap and the curves give one under 2.5", "methods_and_checks": ["DFT, in supercells of 120 to 224 sites, with the screened hybrid HSE06, r²SCAN with 1/ε∞ of exact exchange (DD-r²SCAN), the middle-range hybrid HISS and plain r²SCAN. Each has its own band edges and its own curves, along the line between the two charges' minima. A small v is a vacancy. These missed their lab check: half of 16 in HSE06 were 0.12 to 2.3 eV where the measured activation energy is under 0.09, so a high one doesn't show that the real capture is slow."], "members": [{"member": "(+3/+2)", "note": "Its own record has further notes. r²SCAN's rests on an extended curve."}, {"member": "(+2/+1)", "note": "Its own record has further notes."}, {"member": "(+1/0)", "note": "0 is never the stable charge. HSE06's rests on an extended curve.", "HSE06": 0.0, "HISS": 0.04, "r²SCAN": 0.0}, {"member": "(-1/-2)", "note": "Its own record has further notes. In Si_Al–v_O(-1), Si has left its site.", "HSE06": 0.03, "DD-r²SCAN": 0.05, "HISS": 0.0, "r²SCAN": 0.04}, {"member": "(-2/-3)", "note": "Its own record has further notes.", "DD-r²SCAN": 0.0, "HISS": 0.02}]}, {"quantity": "the classical barrier to capturing a hole, in eV, where the level is in the gap and the curves give one under 2.5", "methods_and_checks": ["DFT, in supercells of 120 to 224 sites, with the screened hybrid HSE06, r²SCAN with 1/ε∞ of exact exchange (DD-r²SCAN), the middle-range hybrid HISS and plain r²SCAN. Each has its own band edges and its own curves, along the line between the two charges' minima. A small v is a vacancy. These missed their lab check: half of 16 in HSE06 were 0.12 to 2.3 eV where the measured activation energy is under 0.09, so a high one doesn't show that the real capture is slow."], "members": [{"member": "(+3/+2)", "note": "Its own record has further notes.", "r²SCAN": 0.09}, {"member": "(+2/+1)", "note": "Its own record has further notes."}, {"member": "(+1/0)", "note": "0 is never the stable charge. HSE06's is over 2.5."}, {"member": "(-1/-2)", "note": "Its own record has further notes. In Si_Al–v_O(-1), Si has left its site. HSE06's is over 2.5."}, {"member": "(-2/-3)", "note": "Its own record has further notes. HSE06's is over 2.5."}]}]}